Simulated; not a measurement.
{"formula": "Mg2HgZnS4", "space_group": "I-42m", "property": "electronic permittivity and Born charges", "method": {"name": "HSE06 perturbation theory, with the ions held, on the structure from r²SCAN", "program": "dft", "known_error": "In our tests of HSE06 on 19 crystals without moments, the electronic permittivity was typically 2% from the measured one, and at worst 35% too low."}, "notes": ["The indices and the reflectance, at normal incidence, hold well below the gap and above the vibrations, and the polarisability is by Clausius and Mossotti's relation. A single permittivity is a mean over directions, and the single index and the reflectance follow from the mean electronic permittivity. The principal indices are listed lowest first, and the birefringence is their spread.", "Tensors have x along a and y in the plane of a and b, and a Born tensor is that of the atom at its site's listed position, with a row for each direction of the field.", "The structure's stability wasn't tested in HSE06.", "The values leave out spin–orbit coupling.", "The remaining notes are on the crystal's structure and ground state.", "The gap in r²SCAN is typically 20 to 30% too narrow, by our tests."], "structure": {"cell": {"a": 5.691, "c": 11.155}, "sites": [["Mg", "4d", 0, 0.5, 0.25], ["Hg", "2a", 0, 0, 0], ["Zn", "2b", 0, 0, 0.5], ["S", "8i", 0.2326, 0.2326, 0.374]], "relaxed_in": "r²SCAN", "starting_structure": "a calculated one from the Alexandria database"}, "values": {"electronic_permittivity": 4.86, "refractive_index": 2.2, "principal_refractive_indices": [2.16, 2.225, 2.225], "birefringence": 0.065, "reflectance_below_the_gap": 0.141, "electronic_polarisability_Å3_per_formula_unit": 24.3, "electronic_permittivity_tensor": [[4.95, 0, 0], [0, 4.95, 0], [0, 0, 4.67]], "born_charges_e": [{"site": "Mg", "mean": 1.94, "tensor": [[1.83, -0.18, 0], [0.18, 1.83, 0], [0, 0, 2.17]]}, {"site": "Hg", "mean": 2.4, "tensor": [[2.54, 0, 0], [0, 2.54, 0], [0, 0, 2.13]]}, {"site": "Zn", "mean": 2.05, "tensor": [[2.2, 0, 0], [0, 2.2, 0], [0, 0, 1.76]]}, {"site": "S", "mean": -2.08, "tensor": [[-2.1, -0.26, -0.02], [-0.26, -2.1, -0.02], [-0.01, -0.01, -2.05]]}]}, "ground_state": {"method": "r²SCAN", "program": "dft", "energy_above_hull_meV_per_atom": 29, "magnetic_order": "none"}, "run_times": {"this_property": ["HSE06 single point (8 atoms, 3×3×3 k-mesh): 8 s on 16 vCPUs (AMD EPYC).", "HSE06 DFPT permittivity and Born charges with their ground state (8 atoms, 3×3×3 k-mesh, 4×4×4 k-mesh for the field's response in a reduced basis, 8×8×8 k-mesh for the sum of the electric susceptibility, 3×3×3 k-mesh for the exact exchange in that response): 9.3 min on 16 vCPUs (AMD EPYC).", "Together these used 2.5 vCPU-hours."]}}